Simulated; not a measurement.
{"property": "XPS core-level shifts at a defect", "host": "diamond", "formula": "C", "space_group": "Fd-3m", "defect": "As on a site of C next to N on a site of C", "symbol": "As_C–N_C(0)", "charge": 0, "series": ["Core-level shifts of As in diamond", "Core-level shifts of N in diamond", "Core-level shifts of the host's atoms around a guest on a site of C next to N on a site of C in diamond"], "method": "Every value is calculated by DFT, and not measured, in the plane-wave PAW program VASP 6.6.1. The cell has 216 sites, on a lattice from r²SCAN in our DFT code, with one mean-value k-point, a cutoff of 410 eV and the PAW files As_GW, C and N. The start is the lowest state of this charge in an earlier search of many sites, shapes and spins, in r²SCAN and HSE06. Its relaxation is in the meta-GGA r²SCAN, as a closed shell. That state's bonds, charges and core levels are used to choose at most three atoms, within 5.5 Å of the defect. On that structure, r²SCAN, the screened hybrid HSE06 and the GGA PBEsol give each one's binding energy as the difference of two total energies (ΔSCF), without and with a whole core hole. Its electron leaves the cell, the valence electrons relax, and the atoms and the other core electrons are held. The hole has no spin, and there is no spin–orbit coupling. Such an energy holds a constant of the PAW file, so only its shift is given, from a reference in the same supercell. Our own code aligns each cell with the perfect one by its far atoms' core levels, and takes out the potential of a charged defect's images, as Kumagai and Oba's point charges (Phys. Rev. B 89, 195205) in the crystal's calculated static permittivity. The warm-ups start from neutral atoms' density, which in a charged cell draws a harmless warning from VASP's mixer (BRMIX).", "definitions": "A positive shift is to a higher binding energy. It's that between two peaks of one sample, with one Fermi level, in the limit of few defects. A defect that moves the Fermi level also moves all the peaks together, which isn't counted. A charged defect's own potential is counted, with no screening by free carriers or by a nearby defect of the other sign. The initial-state part is from the Kohn–Sham core level in the ground state, and the screening part is the rest, which is negative where the electrons screen the hole better than at the reference. The final state is the one that an SCF with a closed shell reached, and there are no satellites, widths or intensities. Few atoms lie beside a dilute defect, so a shift doesn't show that its peak could be seen. A small v is a vacancy.", "lab_check": "This method missed its lab check, whose mark was a mean miss of 25%. On 36 shifts of a host's atom with one or two known bonds changed, r²SCAN's mean miss was 0.63 eV, or 56% of the measured shifts' mean size (59% in HSE06 and 52% in PBEsol). Of the 34 that were measured at 0.3 eV or more, it gave 33 the right sign and 1 almost no shift, but it gave the smaller shift of Si–H in silicon the wrong sign. All are lines of O, C, Si, Ge or As, so no metal's line was checked, and none was measured at a lone defect in a bulk crystal. They are of the same bond at a surface, at an interface or in a film, where its strain, screening and charge differ. Our shift was too large in 13 of the 14 where our defect was charged (mostly O–H), and too small in 15 of the 22 where it was neutral. On 6 shifts between two forms of a guest, mostly in heavily doped or implanted samples, r²SCAN's mean miss was 2.55 eV (89%), with every sign right. Most of that miss is from two shifts in SiO₂ between forms of opposite charge, which it made about 2.5 times too large.", "known_error": "In our tests in r²SCAN, a cell about twice as large moved 35 shifts at 16 charged defects by a mean 0.02 eV (1.5% of their mean size) and at most 0.08, and 12 shifts at 6 neutral ones by a mean 0.04 eV (6%) and at most 0.15, at a deep defect in silicon. A cutoff of 600 eV with harder PAW files for the light elements moved 20 shifts by a mean 0.01 eV (0.7%). Like atoms' core levels in the perfect cells differ by up to 0.04 eV, and mostly by under 0.01, so a shift of under 0.1 eV means little. Searching 61 defects again, with three times the random moves, found a lower state at 7 of their 183 stable charges (4%).", "notes": ["With one k-point, atoms that should be alike beside a deep defect in silicon can differ in their places and shifts, and the most shifted of them is the one given. This host has shown the same error.", "This PAW file for As freezes the shallow 3d shell that holds the hole, which can put its shifts off, above all beside O or F. "], "lines": [{"line": "As 3d", "atom": "As1", "which": "the defect's own As", "neighbours_in_r²SCAN": "1 N at 1.70 Å and 4 C at 1.79 to 2.26 Å", "against": "the line of As_C(+1) in the same crystal", "shift_eV": {"r²SCAN": -1.55, "HSE06": -1.56, "PBEsol": -1.57}, "agreement_between_methods": "The three methods agree on the sign. They span 0.02 eV, or 1% of their mean size.", "parts_in_r²SCAN_eV": {"initial_state": -1.19, "screening": -0.36}, "alignment_and_images_included_in_r²SCAN_eV": -0.64, "reference_sites_in_r²SCAN": [{"neighbours": "4 C at 1.77 Å"}]}, {"line": "N 1s", "atom": "N2", "which": "the defect's own N", "neighbours_in_r²SCAN": "2 C at 1.38 Å and 1 As at 1.70 Å", "against": "the line of N_C(+1) in the same crystal", "shift_eV": {"r²SCAN": -5.33, "HSE06": -5.54, "PBEsol": -5.26}, "agreement_between_methods": "The three methods agree on the sign. They span 0.28 eV, or 5% of their mean size.", "parts_in_r²SCAN_eV": {"initial_state": -5.81, "screening": 0.48}, "alignment_and_images_included_in_r²SCAN_eV": -0.54, "reference_sites_in_r²SCAN": [{"neighbours": "4 C at 1.56 Å"}]}, {"line": "C 1s", "atom": "C8", "which": "the C whose bonds the defect changes most, or one of several such, which is on or near a site of its own, 2.2 Å from the nearest part of the defect", "neighbours_in_r²SCAN": "3 C at 1.47 to 1.58 Å and 1 As at 2.26 Å", "against": "the line of C in the perfect crystal", "shift_eV": {"r²SCAN": -2.5, "HSE06": -2.59, "PBEsol": -2.36}, "agreement_between_methods": "The three methods agree on the sign. They span 0.23 eV, or 9% of their mean size.", "parts_in_r²SCAN_eV": {"initial_state": -1.86, "screening": -0.64}, "alignment_and_images_included_in_r²SCAN_eV": 0.1, "reference_sites_in_r²SCAN": [{"neighbours": "4 C at 1.54 Å"}]}], "structure_in_r²SCAN": {"shape": "One As lies 0.30 Å from a 4-fold site of C, with 1 N at 1.70 Å and 4 C at 1.79 to 2.26 Å. One N lies 0.58 Å from a 4-fold site of C, with 2 C at 1.38 Å and 1 As at 1.70 Å. Those two atoms are 1.70 Å apart.", "largest_force_eV_per_Å": 0.03, "triplet_above_the_closed_shell_at_this_structure_and_k_point_eV": 2.37, "nearest_and_most_shifted_atoms": {"columns": "atom, x, y and z (Å from the defect's middle), and initial-state shift (eV; As 3d, C 1s and N 1s) from its own site in the perfect crystal, or for one of the defect's own atoms from its reference", "rows": ["As1 -0.311 0.726 -0.313 -1.19", "N2 0.312 -0.726 0.313 -5.81", "C3 -0.555 -1.226 1.259 +0.69", "C4 1.260 -1.224 -0.556 +0.70", "C5 0.518 1.756 -1.515 -0.11", "C6 -1.514 1.756 0.518 -0.10", "C7 -1.468 -0.230 -1.469 -0.64", "C8 1.279 0.984 1.276 -1.86", "C9 -1.477 -2.021 0.369 -0.19", "C10 0.370 -2.020 -1.478 -0.18", "C11 0.352 -1.994 2.174 -0.13", "C12 2.174 -1.993 0.352 -0.13", "C13 -0.544 -2.874 -0.545 -0.04", "C14 -0.547 2.610 1.326 +0.01", "C15 1.328 2.610 -0.548 +0.01", "C16 1.259 -2.856 1.258 +0.01", "C17 -2.320 2.544 -0.507 +0.34", "C18 0.379 1.724 2.183 -0.39", "C19 2.184 1.725 0.378 -0.40", "C20 3.072 2.575 1.254 -0.35"]}, "references": {"As_C(+1)": "One As lies on a 4-fold site of C, with 4 C at 1.77 Å.", "N_C(+1)": "One N lies on a 4-fold site of C, with 4 C at 1.56 Å."}, "primitive_cell_Å": ["0.0000 1.7799 -1.7799", "-1.7799 -1.7799 0.0000", "0.0000 1.7799 1.7799"], "supercell_matrix": [[-3, 0, 3], [-3, 0, -3], [-3, -6, -3]], "nearest_image_Å": 10.7}, "run_times": ["r²SCAN relaxation in VASP, with core levels and a triplet's single point, 3 runs (216 atoms): 177 to 419 s each on 16 vCPUs (AMD EPYC, Intel Xeon).", "r²SCAN relaxation of the perfect cell in VASP, with core levels and Bader charges (216 atoms): 156 s on 16 vCPUs (AMD EPYC).", "r²SCAN single point in VASP, and its Bader charges in critic2 (216 atoms): 141 s on 16 vCPUs (AMD EPYC).", "r²SCAN single points without a core hole and with each, in VASP, from a semilocal warm-up, 4 runs (216 atoms): 105 to 384 s each on 16 vCPUs (AMD EPYC).", "HSE06 single point without a core hole, in VASP, from a semilocal warm-up, 4 runs (216 atoms): 235 to 424 s each on 16 vCPUs (AMD EPYC).", "HSE06 single point with a core hole, in VASP, from a semilocal warm-up, 6 runs (216 atoms): 293 to 508 s each on 16 vCPUs (AMD EPYC, Intel Xeon).", "PBEsol single points without a core hole and with each, in VASP, from a semilocal warm-up, 4 runs (216 atoms): 140 to 228 s each on 16 vCPUs (AMD EPYC).", "PBEsol single point without a core hole, in VASP, from a semilocal warm-up (216 atoms): 80 s on 16 vCPUs (AMD EPYC)."]}